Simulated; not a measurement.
{"material": "bilayer Co(OH)₂", "family": "bilayers of layered halides, oxides and other crystals", "design": {"layer": "Co(OH)2"}, "joint": "bilayer Co(OH)₂", "method": "Two layers in vacuum, at 0 K, with their atoms and lattice relaxed in r²SCAN+rVV10 (PAW, 500 eV, and 700 eV for the lattice). They are also pressed up to 1.2 Å closer and relaxed again, and the lower minimum is kept. Stiffnesses are those between the layers' centres of mass, with each plane of atoms free to move as a whole, and that for shear is the mean of two directions. The parted layers keep the joint's lattice. Where a crystal has two unlike gaps that alternate, only one is calculated. Band gaps are found on a k-mesh, where any spin–orbit shift is r²SCAN's, and any shift to HSE06 is interpolated from a mesh that may be coarser. Energies and forces have no spin–orbit coupling or dipole correction. No other stacking, magnetic order or charge-density wave is sought.", "check_against_measurements": {"summary": "The gap was compared with those of 43 bulk crystals (Crystallography Open Database), 36 of them with halogens outermost. On the 40 that gave a value it was 0.02 Å too wide on average, and 0.11 Å off in a change between two of them, against 1.0 Å for predicting none. Only three had gaps under 2 Å, which came out about 0.16 Å too narrow, and without them the error is 0.09 Å against 0.46. All but one had at most 8 atoms in a layer's cell, as only half of the list does. The comparison leaves out hydroxides, which are unchecked, and five layers with pnictogens outermost that had been compared earlier, one of which was 1.1 Å wider than its bulk crystal. The stiffnesses were compared with 13 crystals' each, nearly all from a bulk crystal's elastic constants or vibrations, which needn't be a bilayer's. A change in the shear stiffness was off by a factor of 2.3, against 2.7 for predicting none, and one in the normal stiffness by a factor of 2.6, which is no better than predicting none. Without that same pnictogen the factors are 1.5 and 1.9. The work of separation is unchecked.", "properties": {"gap between the layers": {"bar": "met", "least_change_taken_as_resolved": "0.35 Å"}}, "failed": {"normal stiffness": "an error in a change of 0.96 in the logarithm, against a bar of 0.25 and 0.88 for predicting no change"}}, "start": "The layers began as they lie in a library's structure of the crystal, in space group 2, which a learned potential had relaxed. Their gap began at 0.72 Å. Once relaxed, they were pressed 1.2 Å closer and relaxed again, which led to the same energy, within 0.002 J/m².", "spins": "The spins began parallel. In one layer as it began, they lower the cell's energy by 1.63 eV. The cell's moment is 6.00 μB.", "k_mesh": [20, 20], "values": {"normal_stiffness_GPa_per_nm": 175.8, "breathing_mode_per_cm": 74.1, "breathing_mode_share_of_rigid_motion": 0.99, "shear_stiffness_GPa_per_nm": 76.7, "shear_modes_per_cm": [48.0, 49.2], "gap_between_outermost_nuclei_angstrom": 0.523, "nearest_atoms": "H–H", "nearest_distance_angstrom": 1.87, "work_of_separation_J_per_m2": 0.626, "rigid_pull_angstrom_and_J_per_m2": [[-0.36, 0.1907], [-0.18, 0.0383], [0.0, 0.0], [0.18, 0.0247], [0.36, 0.0799], [0.54, 0.1462], [0.72, 0.2129], [0.9, 0.2747], [1.08, 0.3292]], "one_layer_as_it_lies_in_the_joint": {"method": "HSE06 without spin–orbit coupling", "band_gap_eV": 2.7}, "bilayer": {"method": "HSE06 without spin–orbit coupling", "band_gap_eV": 2.92}}, "structure_before_relaxing": {"lattice_angstrom": [[3.2034, 0.0, 0.0], [-1.599, 2.7914, 0.0], [0.0, 0.0, 25.92]], "symbols": ["Co", "O", "O", "H", "H", "Co", "O", "O", "H", "H"], "positions_angstrom": [[0.817, 1.441, 10.587], [2.403, 0.523, 11.628], [-0.769, 2.358, 9.545], [2.402, 0.544, 12.601], [-0.768, 2.337, 8.572], [0.832, 1.485, 15.335], [-0.769, 2.391, 14.294], [2.433, 0.58, 16.375], [-0.782, 2.359, 13.322], [2.446, 0.612, 17.348]], "layer": [0, 0, 0, 0, 0, 1, 1, 1, 1, 1]}, "structure": {"lattice_angstrom": [[3.1213, -0.0018, 0.0], [-1.5595, 2.7365, 0.0], [0.0, 0.0, 22.68]], "symbols": ["Co", "O", "O", "H", "H", "Co", "O", "O", "H", "H"], "positions_angstrom": [[0.803, 1.382, 9.064], [2.364, 0.5, 10.114], [-0.758, 2.262, 8.021], [2.363, 0.533, 11.079], [-0.758, 2.2, 7.064], [0.802, 1.485, 13.616], [-0.758, 2.367, 12.566], [2.363, 0.604, 14.659], [-0.758, 2.334, 11.601], [2.364, 0.666, 15.617]], "layer": [0, 0, 0, 0, 0, 1, 1, 1, 1, 1]}, "run_times": ["r²SCAN+rVV10 single points (5 atoms): 33 s on 4 vCPUs (Intel Xeon).", "r²SCAN+rVV10 single points (5 atoms): 20 s on 16 vCPUs (AMD EPYC).", "r²SCAN+rVV10 relaxation of the lattice in the DFT code, 2 runs (10 atoms): 918 to 1,367 s each on 16 vCPUs (AMD EPYC, Intel Xeon).", "r²SCAN+rVV10 relaxation, 3 runs (5 to 10 atoms): 111 to 512 s each on 16 vCPUs (AMD EPYC, Intel Xeon).", "r²SCAN+rVV10 single points, 35 runs (10 atoms): 35 to 281 s each on 16 vCPUs (AMD EPYC, Intel Xeon).", "r²SCAN+rVV10 band edges, 4 runs (5 to 10 atoms): 13 to 80 s each on 16 vCPUs (AMD EPYC, Intel Xeon).", "HSE06 band edges, 2 runs (5 to 10 atoms): 173 to 366 s each on 16 vCPUs (Intel Xeon)."]}